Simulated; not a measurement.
{"formula": "KI", "space_group": "Fm-3m", "property": "relaxed structure and ground state", "method": {"name": "r²SCAN", "program": "ABINIT 10.8.3", "in_general": "The crystal is relaxed with density functional theory in ABINIT, a plane-wave PAW code, using r²SCAN, a meta-GGA functional, with spin. DFT starts from a learned potential's guess (PET-MAD or PET-OMat) where that lies near the starting structure, and from the starting structure too where the guess goes far. A few collinear magnetic orders are tried wherever a moment survives, and the relaxation keeps the starting symmetry unless such an order lowers it. All this is at 0 K, for perfectly ordered crystals, without zero-point energy, spin–orbit coupling, a Hubbard U or long-range dispersion forces. ABINIT's PAW files are the JTH set, which was made with PBE.", "caveats": ["Spin–orbit coupling, which is left out, may narrow this gap. In our tests on 207 iodides, pooled over methods from PBE and r²SCAN to hybrids and G₀W₀, it took 0.2 eV off the gap in the median, and up to 0.5."]}, "structure": {"cell": {"a": 7.098}, "sites": [["K", "4a", 0, 0, 0], ["I", "4b", 0.5, 0.5, 0.5]], "relaxed_in": "r²SCAN", "starting_structure": "a measured one from the Crystallography Open Database", "before_relaxation": {"space_group": "Fm-3m", "cell": {"a": 7.049}, "sites": [["K", "4a", 0, 0, 0], ["I", "4b", 0.5, 0.5, 0.5]]}}, "values": {"volume_Å3_per_atom": 44.7, "density_g_per_cm3": 3.08, "formation_energy_eV_per_atom": -1.712, "band_gap_eV": 4.57, "least_direct_gap_eV": 4.57, "magnetic_order": "none"}, "measured": ["Measured at an unlisted temperature: a = 7.066 Å (Wyckoff, Crystal Structures, volume 1, 1963; COD 9008654). The relaxed volume is 1.4% larger.", "The calculation began from the structure of COD 9009735 (the Crystallography Open Database).", "That cell is probably in kX units, and so 0.2% too short, which makes its volume 0.6% too small."], "notes_on_the_results": {"notes": ["Relaxed KI: space group Fm-3m, 2 atoms in the primitive cell, 44.70 Å³ per atom, 3.08 g/cm³", "Neighbours: K has 6 I at 3.55 Å [KI₆ octahedron]. I has 6 K at 3.55 Å.", "Formation energy: −1.712 eV per atom, from bcc K (space group Im-3m) and solid I₂ (space group Cmce).", "Magnetism: no moments survive from a start with parallel spins.", "Band gap (r²SCAN): 4.57 eV, direct, at Γ. Spin–orbit coupling, which is left out, may narrow this gap. In our tests on 207 iodides, pooled over methods from PBE and r²SCAN to hybrids and G₀W₀, it took 0.2 eV off the gap in the median, and up to 0.5."]}, "run_times": {"this_calculation": ["ABINIT, r²SCAN single point (2 atoms, 4×4×4 k-mesh, spin-polarised, light settings): 32 s on 16 vCPUs (Intel Xeon).", "The learned potential PET-OMat, finite-difference Hessian to precondition DFT's relaxation, 2 runs (2 atoms): 9 to 10 s each on 4 vCPUs (AMD EPYC).", "ABINIT, r²SCAN relaxation, 2 runs (2 atoms, 3 steps): 2.1 min (4×4×4 k-mesh) and 2.2 min (6×6×6 k-mesh) on 16 vCPUs (AMD EPYC).", "ABINIT, r²SCAN single point with band energies (2 atoms, 5×5×5 k-mesh, bands at 31 k-points): 53 s on 16 vCPUs (AMD EPYC).", "Together these used 94 vCPU-minutes."]}}